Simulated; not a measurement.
{"formula": "Na2MgPuS4", "space_group": "P2/m", "property": "refractive index and optical absorption", "method": {"name": "r²SCAN by independent particles, moved to HSE06's gap, without excitons, local fields, phonons or spin–orbit coupling", "program": "dft", "known_error": "We have no test on magnets, and in our tests on 54 other crystals with direct gaps over 1.2 eV, it missed the refractive index measured below the gap by 3% on average."}, "notes": ["In a magnet one shift for all transitions is crude, and those within an ion's own shell, which colour many such crystals, are missing. With Pu, spin–orbit coupling could lower the edge by anything from almost nothing to about 1.2 eV, and no value from this spectrum is corrected for that. If p, d or f levels of Pu form a band edge, spin–orbit coupling mixes them, which can brighten a weak or forbidden transition, though not one that parity forbids, and can shrink the spread between polarisations. r²SCAN misplaces the f levels of Pu, so the transitions from or to them are unreliable.", "Spin–orbit coupling, which is left out, splits a partly filled f shell, and may change the gap and this spectrum markedly.", "The onsets share the error of HSE06's gap. We have no test on such magnets, and in our tests on four magnetic dioxides of actinides HSE06 missed the measured gap by 0.3 eV on average.", "The remaining notes are on the crystal's structure and ground state.", "A partly filled 5f shell has several states in r²SCAN, and a calculation can end in one that is up to 0.1 eV per atom above the lowest, with another gap and another ranking of the magnetic orders.", "r²SCAN puts the filled 5f levels of plutonium too high and the empty ones too low, so the real gap may be much wider than r²SCAN's.", "r²SCAN can choose the wrong magnetic order, or give one to a crystal that really has none."], "caution": "Some of these results are doubtful; see the notes after them.", "structure": {"cell": {"a": 6.615, "b": 3.949, "c": 6.955, "beta": 108.64}, "sites": [["Na", "1a", 0, 0, 0], ["Na", "1e", 0.5, 0.5, 0], ["Mg", "1f", 0, 0.5, 0.5], ["Pu", "1g", 0.5, 0, 0.5], ["S", "2m", 0.238, 0, 0.7197], ["S", "2n", 0.255, 0.5, 0.2747]], "relaxed_in": "r²SCAN", "starting_structure": "a calculated one from the Alexandria database"}, "values": {"refractive_index_at_long_wavelengths": 2.31, "electronic_permittivity": 5.35, "refractive_index_at_589_nm": 2.56, "refractive_index_at_589_nm_by_polarisation": {"at 40° from c": 2.35, "along b": 2.61, "at 21° from a": 2.7}, "birefringence_at_long_wavelengths": 0.257, "birefringence_at_589_nm": 0.354, "abbe_number": null, "onset_of_direct_absorption_at_1_per_μm_eV": 2.01, "onset_above_band_gap_eV": 0.05, "onset_of_direct_absorption_at_10_per_μm_eV": 2.8, "direct_absorption_at_589_nm_per_μm": 1.3, "efficiency_of_an_ideal_solar_cell_0.5_μm_thick_by_direct_absorption_percent": 20.5}, "ground_state": {"method": "r²SCAN", "program": "dft", "energy_above_hull_meV_per_atom": 20, "magnetic_order": "antiferromagnetic"}, "notes_on_the_results": {"notes": ["Every transition is moved up by 0.97 eV, which makes the least direct gap 1.98 eV, as in HSE06. The band gap in HSE06 is 1.96 eV, and without phonons nothing is absorbed between the two.", "The transition across r²SCAN's least direct gap is forbidden or nearly so: its Kane energy 2|p|²/m is under 0.01 eV. The first transition at that point whose mean Kane energy is 1 eV or more lies 2.07 eV higher.", "Some polarisation reaches 1 per μm at 1.99 eV, and at 2.17 eV all of them do, a spread of 0.18 eV. The first polarisation lies at 36° from a and the last nearly perpendicular to the bc plane, 61° apart.", "Up to 9 eV, the mean ε₂, smoothed by 0.1 eV, has peaks of 2.3 at 3.0 eV, 4.4 at 4.3 eV, 4.4 at 5.4 eV and 7.2 at 8.5 eV.", "Light of 589 nm lies above the direct gap, so the index there is the real part of a complex one, which we haven't tested and which can change fast with the wavelength. The mean index rises by 0.1643 from 656 to 486 nm, for an Abbe number of 9.5, which doesn't count, since the crystal absorbs at or near those wavelengths.", "Sunlight (AM1.5G) offers 15.5 mA/cm² above the band gap of 1.96 eV, of which a film 500 nm thick on a mirror, with no reflection at its front, absorbs 13.5. With only the radiative loss of a perfect absorber with that gap, a film's efficiency would be 20.5%.", "The remaining notes are on the crystal's structure and ground state.", "The ground state's moments on plutonium are the spins alone, without the orbital moments that spin–orbit coupling brings. The real moments on plutonium, and their order, may be quite different, or they may vanish."]}, "run_times": {"this_property": ["HSE06 single point with band energies, 2 runs (16 atoms, 30 k-points, bands at 5 k-points, spin-polarised): 7.3 to 10 min each on 16 vCPUs (Intel Xeon).", "PBEsol+U single point, 2 runs (16 atoms, 9 k-points, spin-polarised): 9 to 27 s each on 4 vCPUs (Intel Xeon).", "PBEsol+U search for the lowest filling of the orbitals (16 atoms, 9 k-points, spin-polarised, light settings): 48 s on 4 vCPUs (Intel Xeon).", "r²SCAN single point with independent-particle optics, 2 runs (16 atoms, 120 k-points, spin-polarised): 90 s (1 k-point for the optics, 48 empty bands) and 8.1 min (90 empty bands, k·p interpolation between the k-points) on 16 vCPUs (Intel Xeon).", "Together these used 7.3 vCPU-hours."]}}